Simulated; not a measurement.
{"formula": "Zn2CoTeO6", "space_group": "C2/c", "property": "lattice thermal conductivity", "of": {"temperature_K": 600}, "method": {"name": "the phonons' Boltzmann equation with three-phonon, four-phonon and isotope scattering but none by spins, and wave-like tunnelling between branches, on forces from r²SCAN+U", "program": "The DFT code, phono3py 4.13 and FourPhonon 1.3, with our own scripts for the force constants", "known_error": "In our test of r²SCAN near 300 K on 44 crystals that are bonded in three dimensions, it lay typically 13% above single crystals' measured values and 50% above polycrystals', and one in ten was off by a factor of 2. None of those was a metal or a magnet, or held hydrogen."}, "notes": ["The crystal is taken as perfectly ordered, and any mixing of its elements on one kind of site, as in a solid solution, would usually lower the conductivity, and greatly if their masses differ widely.", "The conductivity is a mean over directions, for the perfect lattice as it is at 0 K, whether or not that survives to this temperature.", "The force constants were fitted to the forces in 36 randomly displaced supercells, with Born charges found by perturbation theory with PBEsol+U, on the crystal as relaxed in that, with a U of 3.32 eV on Co.", "The forces are those of the antiferromagnetic state that was calculated, at 0 K. Heat that the spins carry is left out, and so is their scattering of phonons. That scattering would lower the lattice's part, above all where the spins are disordered. In our test at 300 K, MnF₂, MnO and MnTe, and NiO and Fe₂O₃ with a U, came out at 0.7 to 1.4 times their measured conductivities, but Cr₂O₃ at 3.4 times.", "The strongest bonds set the cubic forces' share, which says little of a loosely held atom.", "The carriers' medians are weighted by the heat that each mode carries, and that of the free path needn't be the product of the other two. These medians follow whichever modes still carry the heat, so more scattering can raise them.", "Branches are counted from the lowest at each wavevector.", "The phonons' mesh has 350 wavevectors, and a listed mode's share of the heat is that of all its equivalent wavevectors together. The modes nearest Γ also stand for the longer waves that the mesh misses, so their shares, and those of the lowest frequencies, depend on the mesh.", "Tunnelling between branches is in the conductivity, and is left out of the shares of the heat and of the medians.", "The heat capacity and the diffusivity too are the vibrations' alone.", "Wavevectors q are in the reciprocal axes of the conventional cell.", "The values leave out spin–orbit coupling.", "The remaining notes are on the crystal's structure and ground state.", "In our tests on oxides, the gap in r²SCAN with a U missed measured ones by 0.5 eV on average, and was about as often too wide as too narrow.", "r²SCAN+U can choose the wrong magnetic order, or give one to a crystal that really has none."], "caution": "The crystal's structure or ground state is in some doubt; see the notes after the results.", "values": {"conductivity_W_per_m_K": 5.2, "conductivity_by_axis_W_per_m_K": {"a": 3.9, "b": 5.5, "c": 6.3}, "isotopically_pure_conductivity_W_per_m_K": 5.2, "conductivity_in_100_nm_grains_W_per_m_K": 3.4, "conductivity_by_axis_within_one_100_nm_grain_W_per_m_K": {"a": 2.3, "b": 3.5, "c": 4.3}, "frequency_below_which_heat_is_carried_in_100_nm_grains_cm-1": {"50%": 66, "90%": 156}, "percent_of_heat_by_the_lowest_three_branches_in_100_nm_grains": 75, "lattice_thermal_diffusivity_mm2_per_s": 1.6, "isochoric_heat_capacity_MJ_per_m3_K": 3.33, "heat_carriers": {"median_free_path_nm": 49, "median_speed_km_per_s": 3.0, "median_lifetime_ps": 13, "percent_of_heat_capacity_that_carries_half_the_heat": 0.41}, "frequency_below_which_heat_is_carried_cm-1": {"50%": 54, "90%": 117}, "percent_of_heat_by_frequency_cm-1": {"0 to 40": 28, "40 to 60": 31, "60 to 80": 20, "80 to 100": 8, "100 to 120": 3, "120 to 140": 2, "140 to 160": 1, "160 to 180": 1, "180 to 200": 1, "over 200": 4}, "percent_of_heat_by_branch": {"1": 28, "2": 34, "3": 22, "4": 3, "5": 1, "6": 2, "7 to 60": 10}, "modes_that_carry_the_most_heat": [{"branch": 3, "at": "q = (1/5, 0, 0)", "equivalent_wavevectors": 2, "frequency_cm-1": 41, "speed_km_per_s": 5.8, "lifetime_ps": 32, "percent_of_heat": 3.7}, {"branch": 2, "at": "q = (0, 1/5, 0)", "equivalent_wavevectors": 2, "frequency_cm-1": 26, "speed_km_per_s": 3.5, "lifetime_ps": 72, "percent_of_heat": 3.3}, {"branch": 3, "at": "q = (0, 1/5, 0)", "equivalent_wavevectors": 2, "frequency_cm-1": 48, "speed_km_per_s": 6.4, "lifetime_ps": 20, "percent_of_heat": 3.1}, {"branch": 2, "at": "q = (0, 0, 1/7)", "equivalent_wavevectors": 2, "frequency_cm-1": 32, "speed_km_per_s": 3.4, "lifetime_ps": 49, "percent_of_heat": 2.8}, {"branch": 2, "at": "q = (1/5, 1/5, 0)", "equivalent_wavevectors": 4, "frequency_cm-1": 33, "speed_km_per_s": 3.2, "lifetime_ps": 41, "percent_of_heat": 2.7}, {"branch": 3, "at": "q = (1/5, 1/5, 0)", "equivalent_wavevectors": 4, "frequency_cm-1": 59, "speed_km_per_s": 5.5, "lifetime_ps": 13, "percent_of_heat": 2.6}, {"branch": 2, "at": "q = (0, 1/5, 1/7)", "equivalent_wavevectors": 4, "frequency_cm-1": 42, "speed_km_per_s": 3.4, "lifetime_ps": 29, "percent_of_heat": 2.5}, {"branch": 3, "at": "q = (0, 0, 1/7)", "equivalent_wavevectors": 2, "frequency_cm-1": 60, "speed_km_per_s": 6.3, "lifetime_ps": 12, "percent_of_heat": 2.4}], "heat_capacity_weighted_anharmonic_linewidth_percent_of_frequency": 3.9, "cubic_forces_at_classical_thermal_displacements_percent_of_harmonic": 21, "four_phonon_percent_of_heat_carrying_phonons_scattering": 10, "tunnelling_percent_of_conductivity": 10}, "structure": {"cell": {"a": 9.621, "b": 9.029, "c": 5.34, "beta": 97.7}, "sites": [["Zn", "8f", 0.1852, 0.0965, 0.301], ["Co", "4e", 0, 0.413, 0.25], ["Te", "4e", 0, 0.7626, 0.25], ["O", "8f", 0.1041, 0.251, 0.0804], ["O", "8f", 0.1093, 0.4014, 0.6266], ["O", "8f", 0.1265, 0.0939, 0.6408]], "relaxed_in": "r²SCAN+U (U = 2.3 eV on Co)", "starting_structure": "a calculated one from the Alexandria database"}, "ground_state": {"method": "r²SCAN+U", "program": "dft", "energy_above_hull_meV_per_atom": 0, "magnetic_order": "antiferromagnetic", "kind_of_order_is_decided_in_this_method": false}, "notes_on_the_results": {"notes": ["The conductivity would be 10% higher without four-phonon scattering, and unchanged in the relaxation-time approximation.", "Our own correction for the longest sound waves, which phono3py's mesh samples poorly, gives 17% of the conductivity.", "The grains' walls are taken to scatter every phonon. The conductivity in grains includes 0.51 W/(m K) of tunnelling, which was calculated again with the walls' scattering added to the modes' widths. The values by axis within one grain include tunnelling.", "Tunnelling isn't calculated again for the mean values without four-phonon scattering and with one isotope of each element, but is held at 0.51 W/(m K).", "By the fitted force constants, the lowest optical mode at Γ is 85 cm⁻¹, with 54% of its kinetic energy on Zn, 26% on Te and 11% on O; and the lowest mode of the waves that double the cell, at the zone-boundary point q = (1, 0, 0), is 58 cm⁻¹, moving the atoms mostly along b, with 32% of its kinetic energy on Te, 30% on Zn, 22% on O and 16% on Co. A mode can be low because its atoms are heavy, so these shares needn't show which atom is held most loosely.", "A separate calculation of its harmonic spectrum, by frozen waves, found no imaginary mode at its own wavevectors.", "The remaining notes are on the crystal's structure and ground state.", "The magnetic order is undecided, since the lowest states are too close to rank with confidence."]}, "run_times": {"this_property": ["Drawing of randomly displaced supercells: 3 s on 4 vCPUs (AMD EPYC).", "r²SCAN+U single point, 40 runs (spin-polarised): from 66 s (160 atoms, 4 k-points) to 8.7 min (200 atoms, 9 k-points) on 16 vCPUs, summing to 2.2 h.", "PBEsol+U single point, 4 runs (40 atoms, spin-polarised): from 9 s (24 k-points) to 30 s (96 k-points) on 16 vCPUs (AMD EPYC), summing to 84 s.", "PBEsol+U search for the lowest filling of the orbitals (40 atoms, 6 k-points, spin-polarised, light settings): 3.5 min on 4 vCPUs (AMD EPYC).", "PBEsol+U relaxation, 2 runs (40 atoms, spin-polarised): 18 s (24 k-points, 6 steps) and 26 s (54 k-points, 2 steps) on 16 vCPUs (AMD EPYC).", "PBEsol+U single point with band energies, 2 runs (40 atoms, 90 k-points, spin-polarised): 26 s (bands at 5 k-points) and 77 s (bands at 120 k-points) on 16 vCPUs (AMD EPYC).", "PBEsol+U DFPT permittivity and Born charges with their ground state (40 atoms, 54 k-points, 360-point k-mesh for the field's response in a reduced basis, spin-polarised): 28 min on 32 vCPUs (Intel Xeon).", "phono3py and FourPhonon, phonon Boltzmann transport with three-phonon scattering and randomly sampled four-phonon processes, after a fit of force constants to given forces (20 atoms, 350 three-phonon q-points): 8.0 min on 16 vCPUs (AMD EPYC).", "Together these used 54 vCPU-hours."]}}